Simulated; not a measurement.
{"material": "amorphous SiO₂/largely crystalline HfO₂ with an oxide layer of 75% Nb and 25% Ba", "family": "dipole layers between amorphous silica and largely crystalline hafnia", "design": {"dopant": "Nb", "codopant": "Ba", "share": 25}, "added_cations_1e14_per_cm2": {"Ba": 1.81, "Nb": 5.44}, "method": "Learned potentials made this structure. NEP89 quenched the two films, and PET-MAD relaxed them, and then, with every mass set to 25 u, melted the middle of the stack at 5000 K, held it at 3200 K for 4.5 ps, cooled it to 1400 K in 9 ps and then to 100 K, and relaxed it. r²SCAN at 500 eV (PAW, Γ point, dipole correction) then relaxed it for up to 12 steps, towards 0.12 eV/Å. Atoms tagged 0 stayed where the potentials put them, and those tagged 2 moved as one body. The undoped stacks' and crystalline oxides' values were calculated beforehand in the DFT code, with the same PAW files. A threshold shift is the vacuum step of a blank, which is the same stack with a layer of HfO₂, less this stack's.", "check_against_measurements": "This method missed its check: for six elements, differences between mean shifts were 0.32 V off, where 0.25 was allowed and predicting no change gives 0.44. That supports a large change's direction, and not its size. The other quantities are unchecked. No measured shift was compared for Ba. No measured shift was compared for Nb.", "limits": "There is no silicon channel, gate metal or fixed charge, and the layer was put at the interface by hand. The potentials have no explicit long-range electrostatics. PET-MAD's energies favour large dipoles more than r²SCAN's do, so it probably exaggerates differences between layers. The slab's free faces can set its gap. The melt's height is fixed by an assumed volume for each oxide, which the added thickness mostly repeats.", "note": "This is one small glass. Its step scatters from glass to glass by 0.6 to 1.2 V, depending on the layer, so only the mean of many is a prediction. A state's shares are as the DFT code divides it among the atoms, and another division would give other shares.", "zero_of_the_shifts": "The blank only adds HfO₂ to HfO₂, which should shift nothing, yet its vacuum step lies 0.26 ± 0.05 V from that of the stack with no layer, for an unknown cause. So the zero of these shifts is unsure by about that much, and those from the blank were mostly more negative than the measured ones.", "threshold_shift_of_all_cells_V": {"mean": -0.672, "standard_error": 0.066, "cells": 127, "mean_from_the_stack_with_no_layer": -0.406}, "r2SCAN": {"vacuum_step_hafnia_less_silica_eV": -0.803, "slab_gap_eV": 3.376, "highest_filled_state_shares": {"Si": 0.0, "O": 0.96, "Hf": 0.04, "Ba": 0.0, "Nb": 0.0}, "lowest_empty_state_shares": {"Si": 0.01, "O": 0.32, "Hf": 0.03, "Ba": 0.01, "Nb": 0.63}, "threshold_shift_V": -1.502, "largest_force_left_eV_per_angstrom": 0.09, "dopants": {"Ba": {"effective_coordination_number": 5.61, "oxygen_bond_angstrom": 2.713, "share_of_its_oxygens_on_Si": 0.58, "share_of_its_oxygens_on_Hf": 0.33}, "Nb": {"effective_coordination_number": 4.75, "oxygen_bond_angstrom": 1.926, "share_of_its_oxygens_on_Si": 0.36, "share_of_its_oxygens_on_Hf": 0.48}}, "Si_O_Si_bridges": 42, "oxygens_on_one_Si": 12, "O_O_bonds": 0}, "structure_from_the_learned_potentials": {"cell_angstrom": [10.5, 10.5, 30.0], "elements": "Si O Si Si Si O O Si O O Si O O O O O Si O Si O O O O Si O Si Si O O O O Si O O O Si Si Si O O O Si Si Si Si O Si O O O O O O Si O O Si O O O O O O O O O Si O O Si O O Hf Hf O O O O Hf O Hf O O O O O O O Hf O O O O Hf Hf O O O Hf Hf O O Hf Hf O O O Hf O O O O O O O Hf Hf O Hf O O O O O O O O Hf O Hf O Hf Hf O O Hf O Hf O Hf O Hf Hf O O O Ba Nb O O O O Nb Nb O O O Nb Ba O O O Nb O Nb O O O O", "tags": "0001010000011000011101010110001101000011101101101010110000110100111010112122212111221112112122221221222122112211222122111122111212112112212211111111111111111111111111111", "positions_angstrom": [[4.517, 4.554, 6.315], [3.075, 4.313, 7.008], [4.161, 9.939, 6.332], [8.897, 5.604, 14.352], [8.043, 7.101, 6.397], [4.269, 0.383, 10.338], [4.951, 3.144, 5.658], [3.866, 0.668, 8.813], [1.1, 3.578, 8.675], [8.564, 9.489, 8.763], [5.426, 1.963, 6.675], [8.962, 0.604, 10.84], [8.127, 2.488, 12.5], [9.339, 2.092, 8.403], [1.422, 2.11, 6.567], [8.844, 5.83, 5.801], [1.598, 0.598, 7.148], [2.436, 7.463, 15.375], [4.151, 0.755, 13.471], [4.419, 8.196, 10.797], [9.036, 8.365, 6.459], [4.268, 4.76, 13.887], [6.899, 2.22, 7.241], [9.993, 6.121, 17.156], [2.257, 0.732, 8.626], [4.85, 6.633, 11.054], [8.226, 9.724, 10.364], [7.51, 6.721, 7.895], [4.508, 1.939, 8.029], [8.569, 0.456, 6.506], [3.569, 5.672, 11.393], [8.85, 8.031, 12.864], [5.689, 4.797, 7.422], [2.272, 3.548, 12.416], [2.621, 10.382, 6.112], [6.006, 6.187, 8.194], [9.541, 4.578, 6.516], [8.461, 1.982, 7.022], [6.604, 9.79, 10.608], [5.676, 6.097, 9.775], [8.68, 8.437, 11.281], [9.264, 9.726, 7.296], [1.643, 2.201, 13.077], [3.075, 4.904, 12.764], [1.624, 3.633, 7.122], [0.234, 1.768, 12.423], [6.391, 6.675, 13.857], [5.227, 0.574, 5.86], [6.308, 1.053, 15.744], [0.638, 4.596, 6.257], [1.538, 2.237, 14.7], [5.017, 7.252, 7.473], [9.916, 8.977, 13.554], [5.069, 9.681, 11.097], [9.304, 4.631, 8.15], [4.519, 5.859, 5.324], [5.155, 7.275, 5.846], [0.322, 10.137, 7.341], [9.651, 4.192, 14.488], [4.689, 9.897, 12.68], [6.736, 7.377, 5.463], [8.947, 8.226, 19.144], [4.384, 8.617, 5.425], [4.37, 9.854, 7.971], [9.405, 6.473, 13.065], [9.717, 3.279, 10.598], [9.364, 2.01, 11.579], [8.979, 3.137, 6.0], [2.17, 5.888, 13.676], [10.008, 3.449, 9.035], [2.708, 1.009, 12.722], [9.071, 6.375, 15.807], [3.722, 2.994, 23.156], [2.04, 6.722, 20.495], [8.965, 1.583, 22.671], [3.724, 1.622, 24.63], [1.975, 4.112, 22.854], [3.745, 2.823, 21.042], [0.223, 2.997, 23.152], [7.203, 2.828, 20.85], [5.416, 1.584, 20.436], [6.375, 5.799, 17.76], [5.47, 1.583, 22.67], [3.72, 6.882, 24.601], [7.94, 3.662, 16.899], [0.237, 8.027, 20.986], [7.146, 0.316, 20.761], [1.977, 9.368, 22.842], [5.441, 6.768, 20.607], [0.21, 1.837, 16.887], [7.222, 4.442, 24.675], [1.873, 5.357, 18.963], [3.719, 4.44, 24.676], [0.225, 8.252, 23.122], [5.47, 5.59, 24.24], [8.971, 4.109, 22.86], [0.355, 7.494, 17.228], [3.728, 9.678, 24.66], [8.975, 0.327, 24.248], [0.188, 9.36, 19.347], [5.47, 4.11, 22.864], [0.224, 4.442, 24.669], [7.225, 8.248, 23.126], [3.479, 4.091, 18.598], [0.222, 6.882, 24.594], [5.468, 6.837, 22.648], [4.104, 5.458, 19.972], [8.958, 6.732, 20.506], [5.48, 9.366, 22.845], [1.974, 6.842, 22.644], [3.725, 7.783, 21.1], [1.933, 2.833, 19.047], [7.22, 1.624, 24.632], [0.226, 9.679, 24.66], [0.224, 1.623, 24.621], [8.937, 1.517, 20.497], [3.726, 8.249, 23.124], [7.22, 6.882, 24.603], [7.24, 4.114, 18.897], [5.902, 0.504, 18.558], [3.806, 6.871, 17.278], [9.01, 3.031, 19.093], [8.966, 6.838, 22.645], [7.229, 9.679, 24.666], [0.14, 5.526, 20.78], [5.58, 8.086, 19.086], [3.75, 0.413, 20.276], [1.974, 5.59, 24.233], [0.158, 4.606, 17.012], [7.22, 2.996, 23.157], [0.194, 2.808, 21.011], [7.263, 9.431, 19.309], [8.972, 5.59, 24.235], [9.23, 5.71, 18.594], [7.241, 8.053, 21.009], [5.477, 0.328, 24.249], [1.978, 1.585, 22.669], [0.269, 4.114, 19.372], [8.975, 9.367, 22.843], [1.978, 0.328, 24.246], [0.387, 0.328, 20.631], [2.155, 1.474, 20.586], [2.284, 8.441, 17.144], [5.337, 6.896, 15.125], [1.947, 8.158, 19.141], [1.467, 10.278, 17.944], [9.047, 9.649, 15.844], [1.832, 1.058, 16.265], [7.212, 5.552, 20.334], [5.296, 1.88, 13.311], [8.735, 1.716, 15.086], [7.445, 7.923, 13.766], [7.145, 1.556, 13.885], [3.481, 5.877, 15.334], [3.288, 4.506, 16.578], [1.426, 9.9, 15.556], [5.41, 3.195, 18.878], [4.967, 0.537, 16.888], [1.841, 8.628, 13.195], [6.98, 8.78, 17.134], [5.739, 6.618, 12.393], [3.761, 0.516, 15.013], [5.672, 7.413, 17.27], [7.456, 10.447, 13.404], [9.475, 3.132, 16.092], [7.287, 5.36, 14.169], [8.965, 0.154, 18.909], [4.233, 9.31, 16.95], [3.466, 1.686, 17.225]]}, "structure_after_r2SCAN": {"cell_angstrom": [10.5, 10.5, 30.0], "elements": "Si O Si Si Si O O Si O O Si O O O O O Si O Si O O O O Si O Si Si O O O O Si O O O Si Si Si O O O Si Si Si Si O Si O O O O O O Si O O Si O O O O O O O O O Si O O Si O O Hf Hf O O O O Hf O Hf O O O O O O O Hf O O O O Hf Hf O O O Hf Hf O O Hf Hf O O O Hf O O O O O O O Hf Hf O Hf O O O O O O O O Hf O Hf O Hf Hf O O Hf O Hf O Hf O Hf Hf O O O Ba Nb O O O O Nb Nb O O O Nb Ba O O O Nb O Nb O O O O", "tags": "0001010000011000011101010110001101000011101101101010110000110100111010112122212111221112112122221221222122112211222122111122111212112112212211111111111111111111111111111", "positions_angstrom": [[4.517, 4.554, 6.315], [3.075, 4.313, 7.008], [4.161, 9.939, 6.332], [9.364, 5.781, 14.191], [8.043, 7.101, 6.397], [4.366, 0.427, 10.313], [4.951, 3.144, 5.658], [3.866, 0.668, 8.813], [1.1, 3.578, 8.675], [8.564, 9.489, 8.763], [5.426, 1.963, 6.675], [9.15, 0.691, 10.821], [8.443, 2.593, 12.561], [9.339, 2.092, 8.403], [1.422, 2.11, 6.567], [8.844, 5.83, 5.801], [1.598, 0.598, 7.148], [3.194, 7.813, 15.138], [4.45, 0.975, 13.37], [4.642, 8.317, 10.793], [9.036, 8.365, 6.459], [4.654, 4.919, 13.837], [6.899, 2.22, 7.241], [10.503, 6.418, 16.923], [2.257, 0.732, 8.626], [5.044, 6.761, 11.095], [8.38, 9.832, 10.357], [7.51, 6.721, 7.895], [4.508, 1.939, 8.029], [8.569, 0.456, 6.506], [3.694, 5.987, 11.579], [9.24, 8.187, 12.741], [5.689, 4.797, 7.422], [2.555, 3.728, 12.332], [2.621, 10.382, 6.112], [6.006, 6.187, 8.194], [9.541, 4.578, 6.516], [8.461, 1.982, 7.022], [6.783, 9.959, 10.665], [5.696, 6.101, 9.774], [8.919, 8.541, 11.183], [9.264, 9.726, 7.296], [1.914, 2.364, 12.947], [3.324, 5.035, 12.884], [1.624, 3.633, 7.122], [0.543, 1.874, 12.257], [6.828, 6.808, 13.74], [5.227, 0.574, 5.86], [6.544, 1.825, 15.745], [0.638, 4.596, 6.257], [1.773, 2.459, 14.552], [5.017, 7.252, 7.473], [10.291, 9.202, 13.346], [5.247, 9.806, 11.104], [9.304, 4.631, 8.15], [4.519, 5.859, 5.324], [5.155, 7.275, 5.846], [0.322, 10.137, 7.341], [10.142, 4.39, 14.352], [4.896, 10.026, 12.684], [6.736, 7.377, 5.463], [9.506, 8.767, 18.865], [4.384, 8.617, 5.425], [4.37, 9.854, 7.971], [9.882, 6.665, 12.911], [9.77, 3.368, 10.59], [9.587, 2.078, 11.575], [8.979, 3.137, 6.0], [2.439, 5.842, 13.968], [10.008, 3.449, 9.035], [3.006, 1.196, 12.626], [9.533, 6.624, 15.604], [4.288, 3.711, 23.001], [2.658, 7.303, 20.36], [9.531, 2.3, 22.516], [4.29, 2.339, 24.476], [2.54, 4.829, 22.699], [4.28, 3.546, 20.809], [0.789, 3.714, 22.997], [7.783, 3.48, 20.739], [5.999, 2.201, 20.311], [6.939, 6.352, 17.632], [6.036, 2.3, 22.515], [4.286, 7.598, 24.446], [8.47, 4.099, 16.791], [0.735, 8.709, 20.853], [7.692, 0.954, 20.599], [2.543, 10.085, 22.687], [6.01, 7.415, 20.48], [0.699, 2.155, 16.805], [7.788, 5.159, 24.52], [2.458, 5.886, 18.871], [4.285, 5.156, 24.522], [0.791, 8.969, 22.968], [6.036, 6.307, 24.085], [9.536, 4.826, 22.705], [0.952, 7.721, 16.855], [4.294, 10.395, 24.506], [9.541, 1.044, 24.093], [0.702, 9.942, 19.211], [6.036, 4.827, 22.709], [0.79, 5.159, 24.514], [7.791, 8.965, 22.972], [4.059, 4.618, 18.728], [0.787, 7.599, 24.439], [6.034, 7.554, 22.493], [4.6, 6.122, 20.003], [9.528, 7.35, 20.33], [6.045, 10.083, 22.69], [2.54, 7.558, 22.489], [4.292, 8.487, 20.929], [2.456, 3.367, 18.907], [7.785, 2.341, 24.477], [0.792, 10.396, 24.506], [0.79, 2.34, 24.466], [9.495, 2.123, 20.377], [4.292, 8.966, 22.969], [7.785, 7.599, 24.448], [7.833, 4.705, 18.758], [6.347, 0.993, 18.47], [4.319, 7.246, 17.207], [9.578, 3.574, 18.972], [9.532, 7.555, 22.49], [7.795, 10.396, 24.511], [0.684, 6.177, 20.593], [6.147, 8.635, 18.911], [4.32, 1.06, 20.267], [2.54, 6.307, 24.078], [0.68, 4.92, 16.901], [7.785, 3.712, 23.002], [0.766, 3.458, 20.889], [7.799, 10.026, 19.149], [9.538, 6.306, 24.08], [9.754, 6.204, 18.405], [7.821, 8.734, 20.839], [6.043, 1.044, 24.094], [2.544, 2.302, 22.514], [0.833, 4.687, 19.214], [9.54, 10.084, 22.688], [2.544, 1.045, 24.091], [0.965, 0.972, 20.427], [2.695, 2.096, 20.475], [2.753, 8.74, 16.903], [5.845, 7.05, 15.031], [2.385, 8.611, 18.933], [1.894, 10.589, 17.665], [9.595, 9.898, 15.688], [2.28, 1.313, 16.09], [7.774, 6.202, 20.184], [5.638, 2.015, 13.093], [9.079, 1.971, 15.124], [7.862, 8.061, 13.636], [7.406, 1.789, 13.959], [3.993, 6.083, 15.326], [3.909, 4.806, 16.649], [1.904, 10.15, 15.314], [6.015, 3.757, 18.784], [5.372, 0.93, 16.842], [2.198, 8.643, 13.004], [7.388, 9.372, 16.903], [6.089, 6.756, 12.31], [4.122, 0.931, 14.942], [6.151, 7.921, 17.103], [7.666, 10.609, 13.719], [9.95, 3.388, 15.998], [7.763, 5.506, 13.975], [9.492, 0.717, 18.819], [4.717, 9.66, 16.768], [3.83, 1.915, 17.197]]}, "run_times": ["melt and quench of 2 cells with the learned potential PET-MAD, 64 runs (169 atoms): 2,236 to 5,344 s each on 4 vCPUs (AMD EPYC, Intel Xeon).", "r²SCAN relaxation, 127 runs (169 atoms): 127 to 1,087 s each on 16 vCPUs (AMD EPYC, Intel Xeon).", "HSE06 single point, 4 runs (169 atoms): 777 to 958 s each on 16 vCPUs (Intel Xeon)."]}